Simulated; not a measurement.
{"formula": "C14H16N2S4", "space_group": "C2/c", "property": "effective masses", "method": {"name": "r²SCAN+rVV10 without spin–orbit coupling or phonons, as the bare bands' conductivity masses, averaged over each edge's carriers at 300 K", "program": "The DFT code and BoltzTraP2 26.3.1"}, "notes": ["A carrier's mass is the harmonic mean over directions.", "The distance to the next band is the least at one k-point, among the states within 0.1 eV of the edge.", "Values are capped at 50 mₑ. A heavier mass is only rough, and the interpolation's noise can make it far too light.", "Coordinates of k are in the reciprocal axes of the conventional cell.", "The remaining notes are on the crystal's structure and ground state.", "In a crystal of molecules, the gap in r²SCAN+rVV10 was typically 35 to 45% narrower than by G₀W₀ in our tests."], "caution": "Some of these results are doubtful; see the notes after them.", "structure": {"cell": {"a": 23.525, "b": 7.171, "c": 8.716, "beta": 94.15}, "sites": [["C", "4e", 0, 0.0552, 0.25], ["C", "4e", 0, 0.6675, 0.25], ["C", "8f", 0.0384, 0.2354, 0.8486], ["C", "8f", 0.039, 0.041, 0.8487], ["C", "8f", 0.0809, 0.0622, 0.4549], ["C", "8f", 0.1326, 0.4912, 0.6412], ["C", "8f", 0.1551, 0.2432, 0.2713], ["C", "8f", 0.1865, 0.4535, 0.064], ["H", "4e", 0, 0.2063, 0.25], ["H", "4e", 0, 0.5164, 0.25], ["H", "8f", 0.0684, 0.3106, 0.9263], ["H", "8f", 0.0693, 0.2082, 0.4651], ["H", "8f", 0.0843, -0.0009, 0.5691], ["H", "8f", 0.0986, 0.4542, 0.5548], ["H", "8f", 0.1404, 0.3681, 0.7147], ["H", "8f", 0.177, 0.3841, 0.9537], ["H", "8f", 0.2148, 0.4291, 0.5466], ["N", "8f", 0.114, 0.6453, 0.7355], ["S", "8f", 0.1538, 0.0537, 0.396], ["S", "8f", 0.222, 0.2859, 0.1953]], "relaxed_in": "r²SCAN+rVV10", "starting_structure": "a measured one from the Crystallography Open Database"}, "values": {"electron_mass_mₑ": 3.7, "electron_masses_by_direction_mₑ": {"at 24° from [101]": 3.0, "at 25° from [10−1]": 3.9, "along b": 4.6}, "electron_density_of_states_mass_mₑ": 4.7, "effective_density_of_conduction_states_at_300_K_per_cm3": 2.6e+20, "conduction_bottom_at": "near k = (0.83, 0, 0.28)", "distance_to_the_next_conduction_band_eV": 0.0, "hole_mass_mₑ": 5.6, "hole_masses_by_direction_mₑ": {"along b": 2.9, "along c": 5.3, "normal to the bc plane": "over 50"}, "hole_density_of_states_mass_mₑ": 5.6, "effective_density_of_valence_states_at_300_K_per_cm3": 3.3e+20, "valence_top_at": "Γ", "distance_to_the_next_valence_band_eV": 0.0}, "ground_state": {"method": "r²SCAN+rVV10", "program": "dft", "energy_above_hull_meV_per_atom": 184, "magnetic_order": "none"}, "notes_on_the_results": {"notes": ["Holes, whose edge lies at Γ: 2.94 mₑ along b, 5.28 along c and 810 normal to the bc plane, with a harmonic mean of 5.65. Their density-of-states mass, with all bands and valleys, is 5.56 mₑ. At the edge's own wavevector, the next band lies 0.16 eV lower. Among the states within 0.1 eV of the edge, that vertical distance falls to zero.", "HSE06 puts the valence top at zone-boundary point k = (1, 0, 0), so the holes' masses may differ from these.", "The remaining notes are on the crystal's structure and ground state.", "Its volume ends 8% smaller than in the measured structure from which it began. The calculation leaves out thermal and zero-point expansion."], "on_the_method": {"known_error": "We have no test on crystals of molecules or on bands as narrow as its electrons' and holes', whose masses depend strongly on the functional, and whose real carriers often hop as small polarons."}}, "run_times": {"this_property": ["r²SCAN+rVV10 single point with band energies, 7 runs (72 atoms, 15 k-points): from 13 s (bands at 2 k-points) to 57 s (bands at 171 k-points) on 16 vCPUs, summing to 4.4 min.", "BoltzTraP2, band interpolation and Boltzmann transport (72 atoms, 9 bands, 443 irreducible k-points): 9 s on 4 vCPUs (Intel Xeon).", "Together these used 71 vCPU-minutes."]}}